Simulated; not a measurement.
{"material": "amorphous Ho₀.₆Ge₀.₄O₁.₇ on 4H-SiC", "family": "amorphous insulators on GaN and silicon carbide", "design": {"channel": "4H-SiC", "host": "Ho", "guest": "Ge", "share": 0.4, "nitrogen": 0}, "what": "one periodic stack of amorphous Ho₀.₆Ge₀.₄O₁.₇ and 4H-SiC(0001), with two interfaces", "formula": "Ho22C120Ge15H24O75Si120", "method": "Quenched from the melt with the learned potential PET-MAD, and partly relaxed in r²SCAN (our DFT code) with the channel's inner planes held. The barriers use this stack's line-up, HSE06 edges for the channel, and dielectric-dependent PBE0 edges for the vibrating glass. The channel is two mirrored halves, whose backs are capped with hydrogen and face each other across a gap.", "check_against_measurements": {"summary": "Barriers for holes were compared with 18 photoemission values from three groups, mostly of simple oxides on GaN. A change of insulator within one group's values was 0.63 eV off, against 1.03 eV for predicting no change, but among the metal oxides alone it was hardly better than predicting no change. Barriers for electrons failed the same check (1.6 eV off, no better than no change), and oxynitrides, the interface's own dipole and the other properties are unchecked.", "properties": {"barrier for holes": {"bar": "missed, with an error in a change of 0.63 eV, where 0.5 was allowed and predicting no change gives 1.03", "least_change_taken_as_resolved": "0.65 eV"}}, "failed": {"barrier for electrons": "an error in a change of 1.63 eV, against a bar of 0.50 and 1.60 for predicting no change"}}, "known_limit": "Against 12 measured cases on GaN and SiC, ten of this method's conduction edges were within about 0.8 eV, as often high as low. MgO's was about 3 eV too low, and that of an oxide of Al and Ti 1.5 eV too high. So a change in the barrier for electrons between insulators was no better than predicting none. Where our DFT code holds a lanthanide's 4f shell in the core, it uses pslibrary's PAW files with an added f projector. That projector was set by agreement with VASP, so a repeat in VASP isn't wholly independent.", "caveats": ["The learned potential treated Ho as Y. DFT has Ho with its 4f shell in the core, so the edges leave out any 4f levels.", "By our own rule, a cell is partly crystallised if its cations' strongest Bragg peak is over half a perfect crystal's. Glassy ones have 0.15 to 0.4 of it, and some lie between.", "The hybrid's gaps of these glasses can miss those of real films by about 2 eV either way. Silica's is 9.9 eV against a measured 8.9 (Afanas'ev and Stesmans, 2000), and MgO's barriers on GaN are 2.3 eV for holes and 0.1 for electrons, against a measured 1.2 and 2.8 (Supardan and colleagues, 2019)."], "quench_ps": 13.8, "partly_crystallised": false, "strongest_bragg_peak_of_the_cations": 0.238, "barriers_ev": {"electrons": 0.311, "holes": 2.207}, "r2scan_gap_at_one_k_point_ev": 2.71, "largest_force_left_ev_angstrom": 0.083, "structure_from_learned_potential": {"lattice_angstrom": [[9.228, 5.328, 0.0], [-9.228, 5.328, 0.0], [0.0, 0.0, 45.401]], "sites_fractional": [["Si", 0.0025, 0.5008, 0.6035], ["Si", 0.1689, 0.8384, 0.6059], ["Si", 0.9953, 0.0033, 0.6053], ["Si", 0.1695, 0.3381, 0.6037], ["Si", 0.3343, 0.6686, 0.6027], ["Si", 0.3333, 0.1685, 0.6056], ["Si", 0.5026, 0.4991, 0.6018], ["Si", 0.6655, 0.8355, 0.6029], ["Si", 0.5014, 0.0043, 0.605], ["Si", 0.6662, 0.3362, 0.6026], ["Si", 0.8354, 0.6714, 0.6026], ["Si", 0.8332, 0.1698, 0.6012], ["C", 0.1663, 0.6697, 0.5902], ["C", 0.3338, 0.0028, 0.5908], ["C", 0.1654, 0.168, 0.5916], ["C", 0.3359, 0.5014, 0.5892], ["C", 0.5, 0.8364, 0.59], ["C", 0.4987, 0.3315, 0.589], ["C", 0.6675, 0.669, 0.5894], ["C", 0.8322, 0.0017, 0.589], ["C", 0.6667, 0.1702, 0.5894], ["C", 0.8356, 0.503, 0.59], ["C", 0.0016, 0.8389, 0.5911], ["C", 0.0024, 0.3355, 0.5893], ["Si", 0.1664, 0.6677, 0.5485], ["Si", 0.3333, 0.0004, 0.549], ["Si", 0.1663, 0.1666, 0.549], ["Si", 0.3336, 0.5, 0.5479], ["Si", 0.4998, 0.8341, 0.5483], ["Si", 0.4992, 0.3321, 0.5479], ["Si", 0.6667, 0.6672, 0.5479], ["Si", 0.8334, 0.0001, 0.5478], ["Si", 0.666, 0.1671, 0.548], ["Si", 0.834, 0.5005, 0.5481], ["Si", 0.0007, 0.8348, 0.5488], ["Si", 0.0008, 0.3339, 0.5478], ["C", 0.1667, 0.5, 0.5344], ["C", 0.3333, 0.8333, 0.5344], ["C", 0.1667, 1.0, 0.5344], ["C", 0.3333, 0.3333, 0.5344], ["C", 0.5, 0.6667, 0.5344], ["C", 0.5, 0.1667, 0.5344], ["C", 0.6667, 0.5, 0.5344], ["C", 0.8333, 0.8333, 0.5344], ["C", 0.6667, 1.0, 0.5344], ["C", 0.8333, 0.3333, 0.5344], ["C", 0.0, 0.6667, 0.5344], ["C", 0.0, 0.1667, 0.5344], ["Si", 0.1667, 0.5, 0.4927], ["Si", 0.3333, 0.8333, 0.4927], ["Si", 0.1667, 1.0, 0.4927], ["Si", 0.3333, 0.3333, 0.4927], ["Si", 0.5, 0.6667, 0.4927], ["Si", 0.5, 0.1667, 0.4927], ["Si", 0.6667, 0.5, 0.4927], ["Si", 0.8333, 0.8333, 0.4927], ["Si", 0.6667, 1.0, 0.4927], ["Si", 0.8333, 0.3333, 0.4927], ["Si", 0.0, 0.6667, 0.4927], ["Si", 0.0, 0.1667, 0.4927], ["C", 0.1667, 0.6667, 0.4788], ["C", 0.3333, 0.0, 0.4788], ["C", 0.1667, 0.1667, 0.4788], ["C", 0.3333, 0.5, 0.4788], ["C", 0.5, 0.8333, 0.4788], ["C", 0.5, 0.3333, 0.4788], ["C", 0.6667, 0.6667, 0.4788], ["C", 0.8333, 0.0, 0.4788], ["C", 0.6667, 0.1667, 0.4788], ["C", 0.8333, 0.5, 0.4788], ["C", 0.0, 0.8333, 0.4788], ["C", 0.0, 0.3333, 0.4788], ["Si", 0.1667, 0.6667, 0.4372], ["Si", 0.3333, 0.0, 0.4372], ["Si", 0.1667, 0.1667, 0.4372], ["Si", 0.3333, 0.5, 0.4372], ["Si", 0.5, 0.8333, 0.4372], ["Si", 0.5, 0.3333, 0.4372], ["Si", 0.6667, 0.6667, 0.4372], ["Si", 0.8333, 0.0, 0.4372], ["Si", 0.6667, 0.1667, 0.4372], ["Si", 0.8333, 0.5, 0.4372], ["Si", 0.0, 0.8333, 0.4372], ["Si", 0.0, 0.3333, 0.4372], ["C", 1.0, 0.5, 0.4235], ["C", 0.1667, 0.8333, 0.4235], ["C", 0.0, 0.0, 0.4235], ["C", 0.1667, 0.3333, 0.4235], ["C", 0.3333, 0.6667, 0.4235], ["C", 0.3333, 0.1667, 0.4235], ["C", 0.5, 0.5, 0.4235], ["C", 0.6667, 0.8333, 0.4235], ["C", 0.5, 1.0, 0.4235], ["C", 0.6667, 0.3333, 0.4235], ["C", 0.8333, 0.6667, 0.4235], ["C", 0.8333, 0.1667, 0.4235], ["Si", 1.0, 0.5, 0.3818], ["Si", 0.1667, 0.8333, 0.3818], ["Si", 0.0, 0.0, 0.3818], ["Si", 0.1667, 0.3333, 0.3818], ["Si", 0.3333, 0.6667, 0.3818], ["Si", 0.3333, 0.1667, 0.3818], ["Si", 0.5, 0.5, 0.3818], ["Si", 0.6667, 0.8333, 0.3818], ["Si", 0.5, 1.0, 0.3818], ["Si", 0.6667, 0.3333, 0.3818], ["Si", 0.8333, 0.6667, 0.3818], ["Si", 0.8333, 0.1667, 0.3818], ["C", 0.1667, 0.6667, 0.3679], ["C", 0.3333, 0.0, 0.3679], ["C", 0.1667, 0.1667, 0.3679], ["C", 0.3333, 0.5, 0.3679], ["C", 0.5, 0.8333, 0.3679], ["C", 0.5, 0.3333, 0.3679], ["C", 0.6667, 0.6667, 0.3679], ["C", 0.8333, 0.0, 0.3679], ["C", 0.6667, 0.1667, 0.3679], ["C", 0.8333, 0.5, 0.3679], ["C", 0.0, 0.8333, 0.3679], ["C", 0.0, 0.3333, 0.3679], ["H", 0.1667, 0.6667, 0.3443], ["H", 0.3333, 0.0, 0.3443], ["H", 0.1667, 0.1667, 0.3443], ["H", 0.3333, 0.5, 0.3443], ["H", 0.5, 0.8333, 0.3443], ["H", 0.5, 0.3333, 0.3443], ["H", 0.6667, 0.6667, 0.3443], ["H", 0.8333, 0.0, 0.3443], ["H", 0.6667, 0.1667, 0.3443], ["H", 0.8333, 0.5, 0.3443], ["H", 0.0, 0.8333, 0.3443], ["H", 0.0, 0.3333, 0.3443], ["Si", 0.9965, 0.5029, 0.0005], ["Si", 0.1668, 0.8337, 0.0005], ["Si", 0.0006, 0.9997, 0.0004], ["Si", 0.1647, 0.3354, 0.9981], ["Si", 0.3286, 0.6597, 0.0007], ["Si", 0.334, 0.1689, 0.9977], ["Si", 0.5033, 0.4998, 0.9987], ["Si", 0.6669, 0.8373, 0.9987], ["Si", 0.4931, 0.9926, 0.0002], ["Si", 0.6645, 0.333, 0.9996], ["Si", 0.8337, 0.6682, 0.0011], ["Si", 0.833, 0.1684, 0.9996], ["C", 0.1657, 0.6674, 0.0143], ["C", 0.3314, 0.0015, 0.0135], ["C", 0.1665, 0.1681, 0.0122], ["C", 0.3339, 0.4961, 0.0135], ["C", 0.4986, 0.8295, 0.0137], ["C", 0.4991, 0.3328, 0.0135], ["C", 0.667, 0.67, 0.0126], ["C", 0.8335, 0.0012, 0.0131], ["C", 0.6637, 0.1643, 0.0128], ["C", 0.829, 0.5001, 0.0142], ["C", 1.0, 0.8334, 0.0144], ["C", 0.9987, 0.3348, 0.0132], ["Si", 0.1666, 0.667, 0.0556], ["Si", 0.333, 0.0007, 0.0552], ["Si", 0.1671, 0.1674, 0.0547], ["Si", 0.3334, 0.4987, 0.0551], ["Si", 0.5, 0.8325, 0.0553], ["Si", 0.4994, 0.333, 0.0551], ["Si", 0.6663, 0.6673, 0.0551], ["Si", 0.8332, 0.0002, 0.0552], ["Si", 0.6661, 0.1664, 0.055], ["Si", 0.8322, 0.4999, 0.0557], ["Si", 0.0002, 0.8333, 0.0559], ["Si", 0.0001, 0.3335, 0.0551], ["C", 0.1667, 0.5, 0.0692], ["C", 0.3333, 0.8333, 0.0692], ["C", 0.1667, 1.0, 0.0692], ["C", 0.3333, 0.3333, 0.0692], ["C", 0.5, 0.6667, 0.0692], ["C", 0.5, 0.1667, 0.0692], ["C", 0.6667, 0.5, 0.0692], ["C", 0.8333, 0.8333, 0.0692], ["C", 0.6667, 1.0, 0.0692], ["C", 0.8333, 0.3333, 0.0692], ["C", 0.0, 0.6667, 0.0692], ["C", 0.0, 0.1667, 0.0692], ["Si", 0.1667, 0.5, 0.1109], ["Si", 0.3333, 0.8333, 0.1109], ["Si", 0.1667, 1.0, 0.1109], ["Si", 0.3333, 0.3333, 0.1109], ["Si", 0.5, 0.6667, 0.1109], ["Si", 0.5, 0.1667, 0.1109], ["Si", 0.6667, 0.5, 0.1109], ["Si", 0.8333, 0.8333, 0.1109], ["Si", 0.6667, 1.0, 0.1109], ["Si", 0.8333, 0.3333, 0.1109], ["Si", 0.0, 0.6667, 0.1109], ["Si", 0.0, 0.1667, 0.1109], ["C", 0.1667, 0.6667, 0.1248], ["C", 0.3333, 0.0, 0.1248], ["C", 0.1667, 0.1667, 0.1248], ["C", 0.3333, 0.5, 0.1248], ["C", 0.5, 0.8333, 0.1248], ["C", 0.5, 0.3333, 0.1248], ["C", 0.6667, 0.6667, 0.1248], ["C", 0.8333, 0.0, 0.1248], ["C", 0.6667, 0.1667, 0.1248], ["C", 0.8333, 0.5, 0.1248], ["C", 0.0, 0.8333, 0.1248], ["C", 0.0, 0.3333, 0.1248], ["Si", 0.1667, 0.6667, 0.1664], ["Si", 0.3333, 0.0, 0.1664], ["Si", 0.1667, 0.1667, 0.1664], ["Si", 0.3333, 0.5, 0.1664], ["Si", 0.5, 0.8333, 0.1664], ["Si", 0.5, 0.3333, 0.1664], ["Si", 0.6667, 0.6667, 0.1664], ["Si", 0.8333, 0.0, 0.1664], ["Si", 0.6667, 0.1667, 0.1664], ["Si", 0.8333, 0.5, 0.1664], ["Si", 0.0, 0.8333, 0.1664], ["Si", 0.0, 0.3333, 0.1664], ["C", 1.0, 0.5, 0.1801], ["C", 0.1667, 0.8333, 0.1801], ["C", 0.0, 0.0, 0.1801], ["C", 0.1667, 0.3333, 0.1801], ["C", 0.3333, 0.6667, 0.1801], ["C", 0.3333, 0.1667, 0.1801], ["C", 0.5, 0.5, 0.1801], ["C", 0.6667, 0.8333, 0.1801], ["C", 0.5, 1.0, 0.1801], ["C", 0.6667, 0.3333, 0.1801], ["C", 0.8333, 0.6667, 0.1801], ["C", 0.8333, 0.1667, 0.1801], ["Si", 1.0, 0.5, 0.2218], ["Si", 0.1667, 0.8333, 0.2218], ["Si", 0.0, 0.0, 0.2218], ["Si", 0.1667, 0.3333, 0.2218], ["Si", 0.3333, 0.6667, 0.2218], ["Si", 0.3333, 0.1667, 0.2218], ["Si", 0.5, 0.5, 0.2218], ["Si", 0.6667, 0.8333, 0.2218], ["Si", 0.5, 1.0, 0.2218], ["Si", 0.6667, 0.3333, 0.2218], ["Si", 0.8333, 0.6667, 0.2218], ["Si", 0.8333, 0.1667, 0.2218], ["C", 0.1667, 0.6667, 0.2357], ["C", 0.3333, 0.0, 0.2357], ["C", 0.1667, 0.1667, 0.2357], ["C", 0.3333, 0.5, 0.2357], ["C", 0.5, 0.8333, 0.2357], ["C", 0.5, 0.3333, 0.2357], ["C", 0.6667, 0.6667, 0.2357], ["C", 0.8333, 0.0, 0.2357], ["C", 0.6667, 0.1667, 0.2357], ["C", 0.8333, 0.5, 0.2357], ["C", 0.0, 0.8333, 0.2357], ["C", 0.0, 0.3333, 0.2357], ["H", 0.1667, 0.6667, 0.2593], ["H", 0.3333, 0.0, 0.2593], ["H", 0.1667, 0.1667, 0.2593], ["H", 0.3333, 0.5, 0.2593], ["H", 0.5, 0.8333, 0.2593], ["H", 0.5, 0.3333, 0.2593], ["H", 0.6667, 0.6667, 0.2593], ["H", 0.8333, 0.0, 0.2593], ["H", 0.6667, 0.1667, 0.2593], ["H", 0.8333, 0.5, 0.2593], ["H", 0.0, 0.8333, 0.2593], ["H", 0.0, 0.3333, 0.2593], ["O", 0.8289, 0.165, 0.6376], ["O", 0.4913, 0.2744, 0.6959], ["O", 0.4449, 0.2857, 0.8189], ["O", 0.1824, 0.36, 0.6402], ["O", 0.6274, 0.0064, 0.9169], ["O", 0.3362, 0.7123, 0.7356], ["Ho", 0.0956, 0.9864, 0.7371], ["Ho", 0.5056, 0.1414, 0.9347], ["O", 0.0337, 0.5988, 0.7323], ["O", 0.7993, 0.4476, 0.7987], ["O", 0.7823, 0.1838, 0.7743], ["O", 0.8459, 0.6818, 0.9636], ["Ge", 0.7098, 0.8565, 0.8237], ["O", 0.5004, 0.3256, 0.9072], ["O", 0.3131, 0.64, 0.9655], ["O", 0.2704, 0.4965, 0.6913], ["O", 0.4536, 0.5997, 0.9092], ["Ge", 0.8178, 0.3947, 0.8744], ["O", 0.5706, 0.6717, 0.8178], ["Ho", 0.8691, 0.644, 0.8251], ["O", 0.3336, 0.1776, 0.6417], ["O", 0.7173, 0.0332, 0.8257], ["O", 0.1657, 0.3472, 0.8977], ["Ge", 0.7711, 0.0178, 0.9386], ["O", 0.1785, 0.0266, 0.8693], ["Ho", 0.1901, 0.8196, 0.8811], ["O", 0.4737, 0.9702, 0.9647], ["Ho", 0.9321, 0.1161, 0.7961], ["O", 0.6744, 0.8469, 0.6391], ["O", 0.1562, 0.8379, 0.9637], ["Ge", 0.3651, 0.8906, 0.7433], ["O", 0.995, 0.9826, 0.9638], ["O", 0.7683, 0.045, 0.6897], ["O", 0.8053, 0.5059, 0.6838], ["O", 0.4434, 0.0394, 0.8315], ["O", 0.2049, 0.6702, 0.9112], ["O", 0.2323, 0.9026, 0.764], ["O", 0.0057, 0.1616, 0.8466], ["O", 0.1851, 0.2005, 0.7082], ["Ho", 0.7051, 0.5014, 0.9307], ["Ho", 0.5822, 0.996, 0.867], ["Ge", 0.2265, 0.4607, 0.8023], ["O", 0.163, 0.6447, 0.6831], ["O", 0.9845, 0.5106, 0.9655], ["Ho", 0.6994, 0.0166, 0.7381], ["O", 0.4806, 0.0006, 0.7155], ["Ge", 0.7041, 0.6735, 0.7173], ["O", 0.8341, 0.1666, 0.9629], ["O", 0.8906, 0.7922, 0.714], ["O", 0.8982, 0.0423, 0.9131], ["O", 0.5225, 0.5007, 0.9626], ["Ge", 0.6849, 0.5178, 0.6583], ["Ho", 0.2947, 0.8377, 0.8106], ["O", 0.3552, 0.4359, 0.781], ["Ho", 0.4523, 0.634, 0.8627], ["Ho", 0.5072, 0.6994, 0.7716], ["O", 0.4044, 0.012, 0.8948], ["Ge", 0.1776, 0.5757, 0.7186], ["O", 0.9704, 0.007, 0.642], ["O", 0.1277, 0.4152, 0.7419], ["O", 0.3435, 0.1783, 0.9614], ["O", 0.991, 0.4213, 0.8638], ["O", 0.295, 0.6419, 0.7955], ["Ho", 0.6341, 0.2034, 0.8061], ["O", 0.9492, 0.1067, 0.7413], ["Ge", 0.5871, 0.3343, 0.7296], ["O", 0.0434, 0.3567, 0.7973], ["Ho", 0.916, 0.4171, 0.7627], ["O", 0.3286, 0.6573, 0.6382], ["Ho", 0.3513, 0.3546, 0.6748], ["O", 0.4767, 0.2418, 0.7615], ["O", 0.8241, 0.3879, 0.9128], ["O", 0.0097, 0.487, 0.6399], ["O", 0.9881, 0.8074, 0.9102], ["O", 0.6255, 0.7724, 0.7298], ["Ge", 0.0059, 0.837, 0.9478], ["O", 0.7289, 0.295, 0.7266], ["O", 0.5175, 0.4875, 0.6377], ["O", 0.0935, 0.7458, 0.8347], ["O", 0.662, 0.3347, 0.9632], ["O", 0.8308, 0.6696, 0.6392], ["Ho", 0.7928, 0.2929, 0.6766], ["O", 0.1831, 0.9226, 0.7024], ["Ho", 0.3662, 0.0257, 0.6732], ["Ho", 0.4007, 0.1793, 0.8635], ["O", 0.6728, 0.8386, 0.8646], ["O", 0.3784, 0.7851, 0.8572], ["O", 0.1635, 0.3437, 0.9618], ["O", 0.6711, 0.8547, 0.9613], ["O", 0.2526, 0.4378, 0.8407], ["Ho", 0.4252, 0.774, 0.9309], ["O", 0.6728, 0.2441, 0.8575], ["O", 0.9939, 0.3229, 0.6915], ["O", 0.6048, 0.5827, 0.6852], ["O", 0.1694, 0.8475, 0.6417], ["O", 0.7995, 0.5466, 0.8678], ["Ho", 0.0127, 0.7268, 0.6809], ["O", 0.6728, 0.3524, 0.6391], ["O", 0.1726, 0.1392, 0.7797], ["O", 0.4946, 0.9169, 0.7719], ["O", 0.6467, 0.5183, 0.7409], ["Ge", 0.3548, 0.266, 0.7861], ["Ho", 0.9542, 0.9649, 0.8751], ["Ge", 0.1821, 0.5207, 0.6588], ["O", 0.8814, 0.864, 0.8285], ["Ge", 0.0647, 0.2589, 0.7188], ["O", 0.7407, 0.8884, 0.7823], ["Ho", 0.067, 0.4576, 0.9297], ["Ge", 0.091, 0.3294, 0.8631], ["O", 0.5095, 0.0178, 0.6403], ["Ho", 0.3424, 0.3759, 0.9314], ["Ge", 0.8107, 0.0054, 0.6559]]}, "structure_after_r2scan": {"lattice_angstrom": [[9.228, 5.328, 0.0], [-9.228, 5.328, 0.0], [0.0, 0.0, 45.401]], "sites_fractional": [["Si", 0.003, 0.4994, 0.6039], ["Si", 0.169, 0.8365, 0.6063], ["Si", 0.9955, 0.002, 0.6055], ["Si", 0.17, 0.3368, 0.6038], ["Si", 0.3352, 0.6679, 0.603], ["Si", 0.3332, 0.1668, 0.6059], ["Si", 0.5029, 0.498, 0.6024], ["Si", 0.6656, 0.8341, 0.6031], ["Si", 0.5018, 0.003, 0.6054], ["Si", 0.6666, 0.3347, 0.603], ["Si", 0.8358, 0.67, 0.6031], ["Si", 0.8333, 0.1687, 0.6017], ["C", 0.1669, 0.6686, 0.5905], ["C", 0.3339, 0.0015, 0.5911], ["C", 0.1659, 0.1669, 0.5918], ["C", 0.3365, 0.5008, 0.5895], ["C", 0.5004, 0.8354, 0.5902], ["C", 0.4991, 0.3307, 0.5894], ["C", 0.6679, 0.6678, 0.5898], ["C", 0.8325, 0.001, 0.5892], ["C", 0.6672, 0.1691, 0.5898], ["C", 0.836, 0.5019, 0.5903], ["C", 0.0018, 0.8375, 0.5915], ["C", 0.0023, 0.3342, 0.5896], ["Si", 0.1665, 0.6674, 0.5486], ["Si", 0.3334, 0.0001, 0.5491], ["Si", 0.1663, 0.1663, 0.549], ["Si", 0.334, 0.4998, 0.5481], ["Si", 0.4998, 0.8338, 0.5484], ["Si", 0.4992, 0.3318, 0.5481], ["Si", 0.6667, 0.6669, 0.5481], ["Si", 0.8334, 1.0, 0.548], ["Si", 0.666, 0.1669, 0.5482], ["Si", 0.8342, 0.5003, 0.5483], ["Si", 0.0007, 0.8345, 0.5489], ["Si", 0.0007, 0.3335, 0.548], ["C", 0.1667, 0.5, 0.5344], ["C", 0.3333, 0.8333, 0.5344], ["C", 0.1667, 1.0, 0.5344], ["C", 0.3333, 0.3333, 0.5344], ["C", 0.5, 0.6667, 0.5344], ["C", 0.5, 0.1667, 0.5344], ["C", 0.6667, 0.5, 0.5344], ["C", 0.8333, 0.8333, 0.5344], ["C", 0.6667, 1.0, 0.5344], ["C", 0.8333, 0.3333, 0.5344], ["C", 0.0, 0.6667, 0.5344], ["C", 0.0, 0.1667, 0.5344], ["Si", 0.1667, 0.5, 0.4927], ["Si", 0.3333, 0.8333, 0.4927], ["Si", 0.1667, 1.0, 0.4927], ["Si", 0.3333, 0.3333, 0.4927], ["Si", 0.5, 0.6667, 0.4927], ["Si", 0.5, 0.1667, 0.4927], ["Si", 0.6667, 0.5, 0.4927], ["Si", 0.8333, 0.8333, 0.4927], ["Si", 0.6667, 1.0, 0.4927], ["Si", 0.8333, 0.3333, 0.4927], ["Si", 0.0, 0.6667, 0.4927], ["Si", 0.0, 0.1667, 0.4927], ["C", 0.1667, 0.6667, 0.4788], ["C", 0.3333, 0.0, 0.4788], ["C", 0.1667, 0.1667, 0.4788], ["C", 0.3333, 0.5, 0.4788], ["C", 0.5, 0.8333, 0.4788], ["C", 0.5, 0.3333, 0.4788], ["C", 0.6667, 0.6667, 0.4788], ["C", 0.8333, 0.0, 0.4788], ["C", 0.6667, 0.1667, 0.4788], ["C", 0.8333, 0.5, 0.4788], ["C", 0.0, 0.8333, 0.4788], ["C", 0.0, 0.3333, 0.4788], ["Si", 0.1667, 0.6667, 0.4372], ["Si", 0.3333, 0.0, 0.4372], ["Si", 0.1667, 0.1667, 0.4372], ["Si", 0.3333, 0.5, 0.4372], ["Si", 0.5, 0.8333, 0.4372], ["Si", 0.5, 0.3333, 0.4372], ["Si", 0.6667, 0.6667, 0.4372], ["Si", 0.8333, 0.0, 0.4372], ["Si", 0.6667, 0.1667, 0.4372], ["Si", 0.8333, 0.5, 0.4372], ["Si", 0.0, 0.8333, 0.4372], ["Si", 0.0, 0.3333, 0.4372], ["C", 1.0, 0.5, 0.4235], ["C", 0.1667, 0.8333, 0.4235], ["C", 0.0, 0.0, 0.4235], ["C", 0.1667, 0.3333, 0.4235], ["C", 0.3333, 0.6667, 0.4235], ["C", 0.3333, 0.1667, 0.4235], ["C", 0.5, 0.5, 0.4235], ["C", 0.6667, 0.8333, 0.4235], ["C", 0.5, 1.0, 0.4235], ["C", 0.6667, 0.3333, 0.4235], ["C", 0.8333, 0.6667, 0.4235], ["C", 0.8333, 0.1667, 0.4235], ["Si", 1.0, 0.5, 0.3818], ["Si", 0.1667, 0.8333, 0.3818], ["Si", 0.0, 0.0, 0.3818], ["Si", 0.1667, 0.3333, 0.3818], ["Si", 0.3333, 0.6667, 0.3818], ["Si", 0.3333, 0.1667, 0.3818], ["Si", 0.5, 0.5, 0.3818], ["Si", 0.6667, 0.8333, 0.3818], ["Si", 0.5, 1.0, 0.3818], ["Si", 0.6667, 0.3333, 0.3818], ["Si", 0.8333, 0.6667, 0.3818], ["Si", 0.8333, 0.1667, 0.3818], ["C", 0.1667, 0.6667, 0.3679], ["C", 0.3333, 0.0, 0.3679], ["C", 0.1667, 0.1667, 0.3679], ["C", 0.3333, 0.5, 0.3679], ["C", 0.5, 0.8333, 0.3679], ["C", 0.5, 0.3333, 0.3679], ["C", 0.6667, 0.6667, 0.3679], ["C", 0.8333, 0.0, 0.3679], ["C", 0.6667, 0.1667, 0.3679], ["C", 0.8333, 0.5, 0.3679], ["C", 0.0, 0.8333, 0.3679], ["C", 0.0, 0.3333, 0.3679], ["H", 0.1667, 0.6667, 0.3443], ["H", 0.3333, 0.0, 0.3443], ["H", 0.1667, 0.1667, 0.3443], ["H", 0.3333, 0.5, 0.3443], ["H", 0.5, 0.8333, 0.3443], ["H", 0.5, 0.3333, 0.3443], ["H", 0.6667, 0.6667, 0.3443], ["H", 0.8333, 0.0, 0.3443], ["H", 0.6667, 0.1667, 0.3443], ["H", 0.8333, 0.5, 0.3443], ["H", 0.0, 0.8333, 0.3443], ["H", 0.0, 0.3333, 0.3443], ["Si", 0.9966, 0.501, 0.0003], ["Si", 0.1666, 0.8324, 0.0007], ["Si", 0.0, 0.9976, 0.0004], ["Si", 0.1655, 0.3344, 0.998], ["Si", 0.3292, 0.6593, 0.0007], ["Si", 0.3337, 0.1671, 0.998], ["Si", 0.5037, 0.4982, 0.9987], ["Si", 0.6665, 0.8358, 0.9989], ["Si", 0.4929, 0.9909, 0.0005], ["Si", 0.664, 0.3296, 0.9999], ["Si", 0.8334, 0.6665, 0.0011], ["Si", 0.8334, 0.1662, 0.9996], ["C", 0.1656, 0.666, 0.0142], ["C", 0.3315, 0.0001, 0.0137], ["C", 0.1661, 0.1666, 0.0121], ["C", 0.3346, 0.4956, 0.0134], ["C", 0.4985, 0.8284, 0.0138], ["C", 0.4992, 0.3313, 0.0136], ["C", 0.667, 0.6686, 0.0126], ["C", 0.8337, 0.9998, 0.0132], ["C", 0.6642, 0.1622, 0.0129], ["C", 0.829, 0.4983, 0.014], ["C", 0.9995, 0.8317, 0.0145], ["C", 0.999, 0.3334, 0.0131], ["Si", 0.1665, 0.6667, 0.0555], ["Si", 0.3329, 0.0004, 0.0552], ["Si", 0.167, 0.1671, 0.0546], ["Si", 0.3336, 0.4985, 0.055], ["Si", 0.4999, 0.8322, 0.0554], ["Si", 0.4994, 0.3327, 0.055], ["Si", 0.6662, 0.667, 0.055], ["Si", 0.8332, 0.9999, 0.0552], ["Si", 0.6661, 0.1659, 0.055], ["Si", 0.8322, 0.4995, 0.0555], ["Si", 0.9999, 0.8329, 0.0558], ["Si", 0.0001, 0.3332, 0.055], ["C", 0.1667, 0.5, 0.0692], ["C", 0.3333, 0.8333, 0.0692], ["C", 0.1667, 1.0, 0.0692], ["C", 0.3333, 0.3333, 0.0692], ["C", 0.5, 0.6667, 0.0692], ["C", 0.5, 0.1667, 0.0692], ["C", 0.6667, 0.5, 0.0692], ["C", 0.8333, 0.8333, 0.0692], ["C", 0.6667, 1.0, 0.0692], ["C", 0.8333, 0.3333, 0.0692], ["C", 0.0, 0.6667, 0.0692], ["C", 0.0, 0.1667, 0.0692], ["Si", 0.1667, 0.5, 0.1109], ["Si", 0.3333, 0.8333, 0.1109], ["Si", 0.1667, 1.0, 0.1109], ["Si", 0.3333, 0.3333, 0.1109], ["Si", 0.5, 0.6667, 0.1109], ["Si", 0.5, 0.1667, 0.1109], ["Si", 0.6667, 0.5, 0.1109], ["Si", 0.8333, 0.8333, 0.1109], ["Si", 0.6667, 1.0, 0.1109], ["Si", 0.8333, 0.3333, 0.1109], ["Si", 0.0, 0.6667, 0.1109], ["Si", 0.0, 0.1667, 0.1109], ["C", 0.1667, 0.6667, 0.1248], ["C", 0.3333, 0.0, 0.1248], ["C", 0.1667, 0.1667, 0.1248], ["C", 0.3333, 0.5, 0.1248], ["C", 0.5, 0.8333, 0.1248], ["C", 0.5, 0.3333, 0.1248], ["C", 0.6667, 0.6667, 0.1248], ["C", 0.8333, 0.0, 0.1248], ["C", 0.6667, 0.1667, 0.1248], ["C", 0.8333, 0.5, 0.1248], ["C", 0.0, 0.8333, 0.1248], ["C", 0.0, 0.3333, 0.1248], ["Si", 0.1667, 0.6667, 0.1664], ["Si", 0.3333, 0.0, 0.1664], ["Si", 0.1667, 0.1667, 0.1664], ["Si", 0.3333, 0.5, 0.1664], ["Si", 0.5, 0.8333, 0.1664], ["Si", 0.5, 0.3333, 0.1664], ["Si", 0.6667, 0.6667, 0.1664], ["Si", 0.8333, 0.0, 0.1664], ["Si", 0.6667, 0.1667, 0.1664], ["Si", 0.8333, 0.5, 0.1664], ["Si", 0.0, 0.8333, 0.1664], ["Si", 0.0, 0.3333, 0.1664], ["C", 1.0, 0.5, 0.1801], ["C", 0.1667, 0.8333, 0.1801], ["C", 0.0, 0.0, 0.1801], ["C", 0.1667, 0.3333, 0.1801], ["C", 0.3333, 0.6667, 0.1801], ["C", 0.3333, 0.1667, 0.1801], ["C", 0.5, 0.5, 0.1801], ["C", 0.6667, 0.8333, 0.1801], ["C", 0.5, 1.0, 0.1801], ["C", 0.6667, 0.3333, 0.1801], ["C", 0.8333, 0.6667, 0.1801], ["C", 0.8333, 0.1667, 0.1801], ["Si", 1.0, 0.5, 0.2218], ["Si", 0.1667, 0.8333, 0.2218], ["Si", 0.0, 0.0, 0.2218], ["Si", 0.1667, 0.3333, 0.2218], ["Si", 0.3333, 0.6667, 0.2218], ["Si", 0.3333, 0.1667, 0.2218], ["Si", 0.5, 0.5, 0.2218], ["Si", 0.6667, 0.8333, 0.2218], ["Si", 0.5, 1.0, 0.2218], ["Si", 0.6667, 0.3333, 0.2218], ["Si", 0.8333, 0.6667, 0.2218], ["Si", 0.8333, 0.1667, 0.2218], ["C", 0.1667, 0.6667, 0.2357], ["C", 0.3333, 0.0, 0.2357], ["C", 0.1667, 0.1667, 0.2357], ["C", 0.3333, 0.5, 0.2357], ["C", 0.5, 0.8333, 0.2357], ["C", 0.5, 0.3333, 0.2357], ["C", 0.6667, 0.6667, 0.2357], ["C", 0.8333, 0.0, 0.2357], ["C", 0.6667, 0.1667, 0.2357], ["C", 0.8333, 0.5, 0.2357], ["C", 0.0, 0.8333, 0.2357], ["C", 0.0, 0.3333, 0.2357], ["H", 0.1667, 0.6667, 0.2593], ["H", 0.3333, 0.0, 0.2593], ["H", 0.1667, 0.1667, 0.2593], ["H", 0.3333, 0.5, 0.2593], ["H", 0.5, 0.8333, 0.2593], ["H", 0.5, 0.3333, 0.2593], ["H", 0.6667, 0.6667, 0.2593], ["H", 0.8333, 0.0, 0.2593], ["H", 0.6667, 0.1667, 0.2593], ["H", 0.8333, 0.5, 0.2593], ["H", 0.0, 0.8333, 0.2593], ["H", 0.0, 0.3333, 0.2593], ["O", 0.8286, 0.1627, 0.6384], ["O", 0.4863, 0.2633, 0.6967], ["O", 0.4468, 0.272, 0.8193], ["O", 0.1837, 0.3576, 0.6405], ["O", 0.6275, 0.0039, 0.9171], ["O", 0.3349, 0.6974, 0.7362], ["Ho", 0.0979, 0.9755, 0.7374], ["Ho", 0.5, 0.1345, 0.9352], ["O", 0.0329, 0.5823, 0.7338], ["O", 0.8029, 0.4336, 0.7995], ["O", 0.7782, 0.1678, 0.7747], ["O", 0.8451, 0.6777, 0.9634], ["Ge", 0.7073, 0.8433, 0.8253], ["O", 0.5026, 0.3206, 0.9076], ["O", 0.3159, 0.6408, 0.9655], ["O", 0.2673, 0.4853, 0.6912], ["O", 0.446, 0.5942, 0.91], ["Ge", 0.822, 0.3869, 0.8747], ["O", 0.5613, 0.6627, 0.819], ["Ho", 0.8764, 0.6342, 0.8249], ["O", 0.3323, 0.1725, 0.6423], ["O", 0.7181, 0.0226, 0.8267], ["O", 0.1647, 0.3372, 0.8983], ["Ge", 0.7705, 0.013, 0.9387], ["O", 0.1818, 0.0212, 0.8699], ["Ho", 0.1928, 0.8141, 0.8808], ["O", 0.4728, 0.9678, 0.965], ["Ho", 0.9265, 0.1032, 0.7964], ["O", 0.6739, 0.8444, 0.6393], ["O", 0.1559, 0.8368, 0.9641], ["Ge", 0.3644, 0.8764, 0.7432], ["O", 0.9932, 0.978, 0.9639], ["O", 0.7685, 0.0357, 0.6903], ["O", 0.8066, 0.4999, 0.6843], ["O", 0.4463, 0.0295, 0.8325], ["O", 0.2051, 0.6684, 0.9119], ["O", 0.2348, 0.8922, 0.7644], ["O", 0.0039, 0.1492, 0.8471], ["O", 0.1831, 0.1882, 0.7085], ["Ho", 0.7073, 0.4908, 0.932], ["Ho", 0.5821, 0.9868, 0.8675], ["Ge", 0.2245, 0.4489, 0.8023], ["O", 0.1613, 0.6352, 0.6843], ["O", 0.9854, 0.5071, 0.9653], ["Ho", 0.6971, 0.0033, 0.7379], ["O", 0.4795, 0.9884, 0.7156], ["Ge", 0.7063, 0.6632, 0.7182], ["O", 0.8362, 0.1625, 0.9629], ["O", 0.8937, 0.7799, 0.7153], ["O", 0.8941, 0.0285, 0.9131], ["O", 0.5243, 0.4964, 0.9627], ["Ge", 0.686, 0.5129, 0.6586], ["Ho", 0.2987, 0.8297, 0.8107], ["O", 0.357, 0.4258, 0.7822], ["Ho", 0.4463, 0.6261, 0.8634], ["Ho", 0.5075, 0.69, 0.7727], ["O", 0.4036, 0.0037, 0.8952], ["Ge", 0.1758, 0.56, 0.7193], ["O", 0.9705, 0.0047, 0.6422], ["O", 0.1306, 0.4005, 0.7428], ["O", 0.3442, 0.1753, 0.9616], ["O", 0.9941, 0.4124, 0.8641], ["O", 0.2931, 0.6311, 0.7965], ["Ho", 0.6366, 0.1945, 0.8073], ["O", 0.9463, 0.0916, 0.7425], ["Ge", 0.5849, 0.3232, 0.7299], ["O", 0.0409, 0.3435, 0.7978], ["Ho", 0.9132, 0.4005, 0.763], ["O", 0.3312, 0.6578, 0.6387], ["Ho", 0.3493, 0.3453, 0.6747], ["O", 0.4785, 0.2317, 0.7621], ["O", 0.8318, 0.3876, 0.9131], ["O", 0.012, 0.486, 0.6405], ["O", 0.9941, 0.8063, 0.9102], ["O", 0.63, 0.7629, 0.7315], ["Ge", 0.0055, 0.8338, 0.9478], ["O", 0.7269, 0.2846, 0.7268], ["O", 0.5171, 0.4842, 0.6385], ["O", 0.0992, 0.742, 0.8347], ["O", 0.6603, 0.3254, 0.9634], ["O", 0.8317, 0.6662, 0.6399], ["Ho", 0.7933, 0.2883, 0.6773], ["O", 0.1838, 0.9114, 0.703], ["Ho", 0.3649, 0.0196, 0.6732], ["Ho", 0.4033, 0.1702, 0.864], ["O", 0.6645, 0.8269, 0.866], ["O", 0.3757, 0.7781, 0.8581], ["O", 0.1678, 0.344, 0.9618], ["O", 0.6691, 0.8522, 0.9617], ["O", 0.2518, 0.4271, 0.841], ["Ho", 0.4245, 0.7725, 0.9308], ["O", 0.6756, 0.2345, 0.8585], ["O", 0.9873, 0.3115, 0.6941], ["O", 0.6059, 0.5744, 0.6862], ["O", 0.1698, 0.8436, 0.6423], ["O", 0.8072, 0.5395, 0.8668], ["Ho", 0.0148, 0.7191, 0.6807], ["O", 0.6729, 0.3483, 0.6398], ["O", 0.1744, 0.1275, 0.7801], ["O", 0.495, 0.9014, 0.7718], ["O", 0.6457, 0.5065, 0.7416], ["Ge", 0.3563, 0.2554, 0.7865], ["Ho", 0.9574, 0.956, 0.8755], ["Ge", 0.1861, 0.5194, 0.6587], ["O", 0.8746, 0.843, 0.8315], ["Ge", 0.0613, 0.2436, 0.7198], ["O", 0.7416, 0.8745, 0.7843], ["Ho", 0.0732, 0.4567, 0.9302], ["Ge", 0.0915, 0.318, 0.8633], ["O", 0.5094, 0.0153, 0.6409], ["Ho", 0.3459, 0.3742, 0.9316], ["Ge", 0.8105, 0.0017, 0.6559]]}, "definitions": "The barrier for holes is the channel's valence edge less the insulator's, and that for electrons is the insulator's conduction edge less the channel's. By our own rule, the glass's valence edge passes over one filled level for every 20 anions, which in oxides usually puts it 0.2 to 0.7 eV under the highest, and with nitrogen can put it further. Its conduction edge passes over up to as many empty levels that are spread over fewer than ten atoms.", "run_times": ["r²SCAN and HSE06 on the channel's crystal in our DFT code (8 atoms): 8 s on 16 vCPUs (Intel Xeon).", "melt, quench and vibrations of the glass with PET-MAD, 6 runs (108 atoms): 1,065 to 2,475 s each on 4 vCPUs (AMD EPYC, Intel Xeon).", "r²SCAN relaxation of the glass in our DFT code, 6 runs (108 atoms): 215 to 814 s each on 16 vCPUs (Intel Xeon).", "levels of the glass in our DFT code, once with HSE06 and twice with dielectric-dependent PBE0, 6 runs (108 atoms): 336 to 1,143 s each on 16 vCPUs (AMD EPYC, Intel Xeon).", "melt and quench of the insulator on the channel with PET-MAD, 10 runs (280 atoms): 883 to 1,682 s each on 16 vCPUs (AMD EPYC, Intel Xeon).", "r²SCAN relaxation of the stack in our DFT code, 10 runs (376 atoms): 383 to 910 s each on 16 vCPUs (Intel Xeon)."]}